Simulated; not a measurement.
{"formula": "LaInWO6", "space_group": "P-31c", "property": "Seebeck coefficient against doping and temperature", "of": {"carriers": "electrons"}, "method": {"name": "Boltzmann equation at a constant relaxation time, on r²SCAN's bands with spin–orbit coupling", "program": "The DFT code and BoltzTraP2 26.3.1", "known_error": "In our only tests with gaps over 1 eV in r²SCAN, on three oxides and TiCoSb, whose gaps reach 2.2 eV, it fell short of all 14 measured coefficients, typically by a third. Our checks add no k-points between the lines that a note describes, so a value can occasionally be off by several times what they show, above all where many bands cross near an edge, as in a supercell."}, "notes": ["Each mass is that of one parabolic band with as many electrons and the same conductivity or Seebeck coefficient.", "The values without an axis are for grains of all orientations side by side.", "While one sign of carrier conducts, the coefficient depends on how the relaxation time changes with energy, and not on its length. The second set of values has scattering in proportion to the density of states, which in doped crystals missed measurements by more, nearly always falling short, and sometimes had the wrong sign.", "The highest power factor is sought among the dopings of 10¹⁷ to 10²¹ per cm³ that give the coefficient the carriers' own sign, and leave the Fermi level within 0.5 eV of the gap.", "Doping only moves the Fermi level in the static crystal's bands, which is crude at 10²¹ per cm³. Phonon drag and polarons are left out, and whether the crystal can be so doped or so heated isn't calculated.", "The remaining notes are on the crystal's structure and ground state.", "In a wide-gap oxide of Ti, V, Nb, Ta, Mo or W, the gap in r²SCAN is typically 0 to 15% below the measured edge of absorption, by our tests."], "values": {"net_doping_per_cm3": [1e+18, 1e+19, 1e+20, 1e+21], "seebeck_coefficient_microvolt_per_K": {"300 K": [-495, -299, -126, -52], "600 K": [-600, -403, -217, -87], "900 K": [-674, -476, -283, -120]}, "seebeck_coefficient_with_scattering_by_density_of_states_microvolt_per_K": {"300 K": [-439, -245, -76, 28], "600 K": [-529, -332, -143, 5], "900 K": [-595, -397, -203, -32]}, "seebeck_coefficient_by_axis_microvolt_per_K": {"a": {"300 K": [-496, -301, -129, -51], "600 K": [-604, -406, -220, -86], "900 K": [-675, -478, -285, -119]}, "c": {"300 K": [-482, -286, -102, -67], "600 K": [-570, -373, -185, -93], "900 K": [-654, -456, -266, -127]}}, "conductivity_over_relaxation_time_1e18_per_ohm_m_s": {"300 K": [0.029, 0.29, 2.6, 15], "600 K": [0.022, 0.22, 2.0, 12], "900 K": [0.015, 0.15, 1.4, 9.3]}, "conductivity_over_relaxation_time_by_axis_1e18_per_ohm_m_s": {"a": {"300 K": [0.038, 0.38, 3.5, 22], "600 K": [0.03, 0.3, 2.8, 17], "900 K": [0.02, 0.2, 1.9, 13]}, "c": {"300 K": [0.01, 0.1, 0.84, 2.6], "600 K": [0.0065, 0.064, 0.55, 2.5], "900 K": [0.0038, 0.038, 0.35, 2.0]}}, "fermi_level_above_the_conduction_band_bottom_eV": {"300 K": [-0.09, -0.02, 0.06, 0.24], "600 K": [-0.24, -0.12, 0.02, 0.2], "900 K": [-0.43, -0.25, -0.07, 0.15]}, "conductivity_mass_in_electron_masses": {"300 K": [0.97, 0.98, 1.1, 1.8], "600 K": [1.3, 1.3, 1.4, 2.3], "900 K": [1.9, 1.9, 2.0, 3.0]}, "seebeck_mass_in_electron_masses": {"300 K": [1.0, 1.0, 1.0, 1.8], "600 K": [1.1, 1.1, 1.2, 1.5], "900 K": [1.3, 1.3, 1.4, 1.5]}, "highest_power_factor_over_relaxation_time_1e10_W_per_m_K2_s": {"300 K": 4.2, "600 K": 11, "900 K": 15}, "doping_at_that_power_factor_per_cm3": {"300 K": 8e+19, "600 K": 3e+20, "900 K": 4e+20}, "seebeck_coefficient_at_that_power_factor_microvolt_per_K": {"300 K": -141, "600 K": -143, "900 K": -171}, "gap_of_these_bands_eV": 3.09}, "structure": {"cell": {"a": 5.408, "c": 10.158}, "sites": [["La", "2b", 0, 0, 0], ["In", "2c", "1/3", "2/3", 0.25], ["W", "2d", "2/3", "1/3", 0.25], ["O", "12i", 0.0318, 0.3835, 0.6419]], "relaxed_in": "r²SCAN", "starting_structure": "a calculated one from the Alexandria database"}, "ground_state": {"method": "r²SCAN", "program": "dft", "energy_above_hull_meV_per_atom": 97, "magnetic_order": "none"}, "notes_on_the_results": {"notes": ["The bands have a gap of 3.09 eV, against a gap of 3.14 eV without spin–orbit coupling. r²SCAN puts empty f bands too low and filled ones too high, so these results would be unreliable if the narrow f bands of La lay near a band edge, which this calculation doesn't tell.", "Within 0.3 eV of their bottom, the conduction bands have minima at Γ (one valley) and at M (3 valleys, 0.24 eV higher). Valleys with a barrier of under 15 meV between them count as one. Where two bands cross, the interpolation can make the crossing look like a valley.", "The sums count the calculated bands' states within 1.2 eV of the band edges, with BoltzTraP2's limit on the Fermi function's argument (fd._FD_XMAX) set to 60. For the second set, our script finds the mean squared velocity at each energy in bins of 0.005 meV, on up to eight randomly shifted k-meshes.", "BoltzTraP2 interpolated the bands from 205 k-points that symmetry leaves distinct, and misses further points near the edges by about 2 meV. The crystal's lattice planes lie up to 10.2 Å apart, so each k-point near a band edge was put on a line of 16 across the zone, at right angles to those planes. As a check, the sums were repeated with lines of half as many, and with a Fourier series that is smoother from one line to the next, each time with other random shifts. That changes the given tables of Seebeck coefficients and conductivities by 3% or less, with a coefficient's size taken as at least 86 μV/K and at most 500."]}, "run_times": {"this_property": ["r²SCAN+SOC single point with band energies, 2 runs (18 atoms, 48 k-points): 28 s (bands at 28 k-points) and 30 s (bands at 65 k-points) on 16 vCPUs (Intel Xeon).", "r²SCAN+SOC single point with band energies (18 atoms, 48 k-points, bands at 154 k-points): 3.1 min on 16 vCPUs (Intel Xeon).", "BoltzTraP2, band interpolation and Boltzmann transport, 3 runs (18 atoms, 22 bands): from 49 s (105 irreducible k-points) to 54 s (205 irreducible k-points) on 4 vCPUs (Intel Xeon), summing to 2.6 min.", "BoltzTraP2, band interpolation and search for valleys (18 atoms, 22 bands, 57 irreducible k-points): 2 s on 4 vCPUs (AMD EPYC).", "Together these used 76 vCPU-minutes."]}}